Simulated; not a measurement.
{"formula": "GdTeCl", "space_group": "P4/nmm", "property": "orbital make-up of the electronic states", "method": {"name": "r²SCAN+rVV10, with Löwdin's projections of the states", "program": "our DFT code", "known_error": "In our tests on 61 crystals, our DFT code and VASP agreed within 0.05 eV on a centre and 1 point on a share nine times in ten, but another choice of orbitals often changes a share by 10 to 60% of itself, and typically moves a centre by 0.1 eV, or by 0.3 for an early metal's d and 0.7 for a metal's p."}, "notes": ["Our DFT code projects the states on free atoms' orbitals, made orthogonal by Löwdin's method, and our own script averages over energy, so counts and shares are approximate.", "A shell's centre is the mean energy of the middle 80% of its filled states, over all its element's atoms, and its marks are the means around their 10% and 90% points. Its count includes its share of the bonds, so a formally empty shell has one too.", "r²SCAN puts Gd's filled 4f states about 3 eV too high, and its empty ones too low.", "Energies are from the valence-band top, and states are counted down to −12 eV, or −17 for Gd 5d, Te 5s, Te 5p and Cl 3p. A shell may have gaps between its marks, so its centre is a mean and needn't be a level. Weight in a distant band can pull a mark far out, and the centre too.", "The shares of the highest filled and the lowest empty state are means over any states that are degenerate with them. Those within 0.3 eV can differ, since a flatter band nearby can outweigh that state.", "The rest of the states lies in shells that aren't named, such as most elements' outer s, or in no orbital, as between the atoms. Most metals' empty p shells aren't projected on, so their neighbours' counts and shares take in part of that weight.", "The d shell of Gd is wide enough to take in part of the neighbours' states, so its weight in the filled states can be too high.", "These states are calculated without spin–orbit coupling, which would split Gd 4f and Te 5p.", "The remaining notes are on the crystal's structure and ground state.", "With spin–orbit coupling a gap in r²SCAN+rVV10 is usually too narrow, so it needn't be nearer the real one than the gap without.", "r²SCAN+rVV10 can choose the wrong magnetic order, or give one to a crystal that really has none."], "caution": "The crystal's structure or ground state is in some doubt; see the notes after the results.", "structure": {"origin_choice": 2, "cell": {"a": 4.376, "c": 8.044}, "sites": [["Gd", "2c", 0.25, 0.25, 0.2386], ["Te", "2c", 0.25, 0.25, 0.635], ["Cl", "2a", 0.75, 0.25, 0]], "relaxed_in": "r²SCAN+rVV10", "starting_structure": "a calculated one from the Alexandria database"}, "values": {"filled_shells": {"Gd 5d": {"electrons_per_atom": 1.8, "centre_eV": null, "lower_mark_eV": null, "upper_mark_eV": -0.9}, "Gd 4f": {"electrons_per_atom": 7.1, "centre_eV": -5.62, "lower_mark_eV": -5.7, "upper_mark_eV": -5.4}, "Te 5s": {"electrons_per_atom": 1.7, "centre_eV": -10.44, "lower_mark_eV": -11.0, "upper_mark_eV": -9.4}, "Te 5p": {"electrons_per_atom": 4.5, "centre_eV": -1.92, "lower_mark_eV": -3.7, "upper_mark_eV": -0.6}, "Cl 3p": {"electrons_per_atom": 5.4, "centre_eV": -4.7, "lower_mark_eV": -6.1, "upper_mark_eV": -2.7}}, "shares_within_0.3_eV_of_the_valence_band_top_percent": {"Te 5p": 80, "Gd 5d": 7, "Cl 3p": 5, "Gd 4f": 4, "the rest": 4}, "shares_within_0.3_eV_of_the_conduction_band_bottom_percent": {"Gd 5d": 68, "Gd 4f": 22, "Te 5p": 1, "the rest": 8}, "shares_of_the_highest_filled_state_percent": {"Te 5p": 87, "Gd 4f": 6, "Cl 3p": 3, "Gd 5d": 1, "the rest": 3}, "shares_of_the_lowest_empty_state_percent": {"Gd 5d": 83, "Gd 4f": 7, "the rest": 10}}, "ground_state": {"method": "r²SCAN+rVV10", "program": "our DFT code", "energy_above_hull_meV_per_atom": 0, "magnetic_order": "antiferromagnetic"}, "notes_on_the_results": {"notes": ["Part of Gd 5d lies far down, among the s bands, which pull its lower mark down to −11.4 eV, and can pull its centre too, which comes out at −3.64 eV, so neither is given as a value.", "The remaining notes are on the crystal's structure and ground state.", "At its size, the gap in r²SCAN+rVV10 is typically 20 to 40% too narrow, by our tests, and can be under half the real one."]}, "run_times": {"this_property": ["Our DFT code, r²SCAN+rVV10 single point with density of states (12 atoms, 112 k-points, 637-point k-mesh for the density of states, spin-polarised): 1.8 min on 16 vCPUs (Intel Xeon)."]}}